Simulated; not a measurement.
{"formula": "K2PaNpN4", "space_group": "P2/m", "property": "relaxed structure and formation energy", "method": {"name": "r²SCAN", "program": "dft", "known_error": "On compounds of Pa to Cm in our tests, with or without rVV10, it missed over 50 measured formation enthalpies by 0.07 to 0.08 eV per atom and 147 volumes by 2.2% on average. Its competing phases and elements may have used any of our builds."}, "notes": ["A learned potential took the relaxation's first steps, and DFT finished it. No distortion of lower symmetry was looked for, except any that an order of spins or orbitals brings, so the crystal may be unstable against one.", "The values with spin–orbit coupling rest on a further run, with no atom moved and the spins started along c. All the others leave it out. With Pa to Cm we haven't tested the coupling's effect on the formation energy against measurement, and it can differ much between functionals and between programs.", "In our tests the cohesive energies of Th to Cm missed by up to 1 eV per atom.", "A label such as K1 counts that element's sites, in the structure's order.", "The formation energy is relative to bcc K, tetragonal Pa, α-Np and N₂ molecules.", "Our list of phases has no other structure of this formula, so none was compared.", "Few compounds of Pa have been made, so a missing competing phase is likelier than usual.", "A partly filled 5f shell has several states in r²SCAN, and a calculation can end in one that is up to 0.1 eV per atom above the lowest, with another gap and another ranking of the magnetic orders.", "The moments on neptunium are the spins alone, without the orbital moment, which opposes the spin and is usually as large or larger. The real moments on neptunium, and their order, may be quite different, or they may vanish.", "Protactinium and neptunium have no stable isotopes, so this crystal is radioactive.", "With spin–orbit coupling a gap in r²SCAN is usually too narrow, so it needn't be nearer the real one than the gap without.", "r²SCAN can choose the wrong magnetic order, or give one to a crystal that really has none."], "caution": "Some of these results are doubtful; see the notes after them.", "structure": {"cell": {"a": 6.064, "b": 3.647, "c": 6.615, "beta": 105.75}, "sites": [["K", "1a", 0, 0, 0], ["K", "1e", 0.5, 0.5, 0], ["Pa", "1f", 0, 0.5, 0.5], ["Np", "1g", 0.5, 0, 0.5], ["N", "2m", 0.2408, 0, 0.6607], ["N", "2n", 0.2642, 0.5, 0.3359]], "relaxed_in": "r²SCAN", "before_relaxation": {"source": "a calculated one from the Alexandria database", "space_group": "P2/m", "cell": {"a": 6.159, "b": 3.588, "c": 6.712, "beta": 107.42}, "sites": [["K", "1a", 0, 0, 0], ["K", "1e", 0.5, 0.5, 0], ["Pa", "1f", 0, 0.5, 0.5], ["Np", "1g", 0.5, 0, 0.5], ["N", "2m", 0.2283, 0, 0.6581], ["N", "2n", 0.2809, 0.5, 0.3414]]}}, "values": {"formation_energy_eV_per_atom": -1.238, "energy_above_hull_meV_per_atom": 32, "cohesive_energy_eV_per_atom": 5.19, "band_gap_eV": 0.99, "gap_is_direct": false, "least_direct_gap_eV": 1.1, "density_g_per_cm3": 7.1, "volume_Å3_per_atom": 17.6, "magnetic_order": "ferromagnetic", "kind_of_order_is_decided_in_this_method": false, "net_moment_μB_per_formula_unit": 2.0, "formation_energy_with_spin_orbit_eV_per_atom": -1.264, "band_gap_with_spin_orbit_eV": 0.78, "dimensions_of_bonding": 3, "is_polar": false, "nearest_neighbours_Å": {"Np–N": 2.12, "Pa–N": 2.17, "K–N": 2.95}, "neighbours": {"K1": "6 N (4 at 2.98 and 2 at 2.99 Å)", "K2": "6 N (2 at 2.95 and 4 at 2.99 Å)", "Pa": "6 N (2 at 2.17 and 4 at 2.40 Å), 4 Np at 3.54 Å and 2 Pa at 3.65 Å [PaN₆ octahedron, uneven bonds, angles 77 to 103°]", "Np": "6 N (2 at 2.12 and 4 at 2.39 Å, the nearest two 180° apart), 4 Pa at 3.54 Å and 2 Np at 3.65 Å [NpN₆ octahedron, uneven bonds, angles 78 to 102°]", "N1": "1 Np at 2.12 Å, 2 Pa at 2.40 Å and 3 K at 2.99 Å", "N2": "1 Pa at 2.17 Å, 2 Np at 2.39 Å and 3 K (1 at 2.95 and 2 at 2.98 Å)"}, "shortest_distances_of_other_pairs_Å": {"K–K": 3.54, "K–Pa": 3.78, "K–Np": 3.78}, "lowest_mixture_of_other_formulas": [{"formula": "KNpN2", "space_group": "C2/m", "share_of_atoms": 0.5, "formation_energy_eV_per_atom": -1.132, "structure_is_from": "Alexandria"}, {"formula": "KPaN2", "space_group": "R-3m", "share_of_atoms": 0.5, "formation_energy_eV_per_atom": -1.409, "structure_is_from": "Alexandria"}], "energy_above_that_mixture_meV_per_atom": 32}, "notes_on_the_results": {"notes": ["The hull is built from a list of measured and predicted phases of these elements, in the same method. Most of those were relaxed by a learned potential and then loosely by DFT, which in a few left the potential's cell as it was. Where a further search of such a phase's structure and magnetic order ended lower and lowers the hull, that result counts.", "Another state ties with parallel spins, which are shown by convention.", "Through its 6 N, Pa shares edges with 2 Pa and 4 Np. Through its 6 N, Np shares edges with 4 Pa and 2 Np. That count leaves out K.", "The magnetic order is undecided, since the lowest states are too close to rank with confidence.", "The gap depends on the order: in r²SCAN and on the same k-points, another state, with opposed spins and no net moment, has a gap that is 0.15 eV wider.", "The band gap is indirect, from the zone-boundary point k = (0.5, 0.5, −0.5) to the zone-boundary point k = (0, 0, 0.5). Both edges of the gap belong to the majority spin. The least direct gap within one spin lies at a point near k = (0.32, 0.33, −0.25). r²SCAN puts the filled 5f levels of neptunium too high and the empty ones too low, so the real gap may be much wider than r²SCAN's. Here k is in the reciprocal axes of the conventional cell.", "Spin–orbit coupling changes the gap by at most a third, and on average narrows the direct gaps by under a third of the least one, so the bands are taken not to be inverted by it."]}, "run_times": {"relaxation_and_ground_state": ["The learned potential PET-OMat, first guess at the structure, which DFT may not use (8 atoms): 10 s on 4 vCPUs (Intel Xeon).", "r²SCAN single point, 17 runs: from 11 s (8 atoms, 72 k-points, light settings) to 58 s (16 atoms, 40 k-points, spin-polarised, light settings) on 4 vCPUs (Intel Xeon), summing to 10 min.", "r²SCAN single point, 21 runs (spin-polarised): from 20 s (16 atoms, 36 k-points, light settings) to 3.5 min (32 atoms, 20 k-points, light settings) on 16 vCPUs, summing to 18 min.", "r²SCAN relaxation (8 atoms, 140 k-points, spin-polarised, 10 steps): 2.5 min on 16 vCPUs (Intel Xeon).", "r²SCAN single point with band energies, 2 runs (8 atoms, 288 k-points, spin-polarised): 42 s (bands at 43 k-points) and 44 s (bands at 255 k-points) on 16 vCPUs (Intel Xeon).", "r²SCAN single point with band energies (8 atoms, 80 k-points, bands at 21 k-points, spin-polarised): 47 s on 4 vCPUs (Intel Xeon).", "r²SCAN+SOC single point with band energies, 2 runs (8 atoms, 80 k-points): 60 s (bands at 21 k-points) and 78 s (with a search for the band edges over many further k-points) on 16 vCPUs.", "Together these used 7.4 vCPU-hours."]}}